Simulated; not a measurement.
{"series": "GaN with 4 Ca on cation sites and 2 X on cation sites, in a cell of 48 formula units, stress-free", "what_changes": "the element X", "about": "These values are gathered from the members' own records, and the series may have further members that aren't given here. A pair of members is compared in the methods that have both. The methods disagree on it if two put it in opposite orders, each by more than any stated margin, and it's otherwise too close to tell if one is within that margin. Signs are counted likewise. A percentage is null where the mean size is within the margin. Agreement between methods doesn't show that they're right.", "quantities": [{"quantity": "the rock salt phase's energy over the wurtzite phase's, in meV per formula unit", "methods_and_checks": ["DFT, from structures that the learned potential PET-MAD proposed. Each semilocal functional has its own relaxations, and any other method is a single point on those of r²SCAN+rVV10. Rock salt's cations are always quasi-random. The nearest checks against measurements follow, for r²SCAN+rVV10. The dopant's share past which rock salt is lower than wurtzite, against where it first appears in films: 33% off on 4 values (mark 25%). This missed our marks. It's 49% against 35 to 40% in AlScN, 37% against 58% in ZnMgO, and 19% against 30% in AlCrN."], "members": [{"member": "Nb", "note": "Its own record lists a doubt. In r²SCAN, the rock salt phase distorted past our own limit of 0.40 Å rms.", "r²SCAN+rVV10": 685.3, "PBEsol": 647.3, "LDA": 655.0, "HSE06": 754.3}, {"member": "Ta", "note": "Its own record lists a doubt. In r²SCAN, the rock salt phase distorted past our own limit of 0.40 Å rms.", "r²SCAN+rVV10": 680.1, "PBEsol": 643.7, "LDA": 652.3, "HSE06": 747.3}], "agreement": {"margin": 2.0, "all methods": {"on_each_member's_sign": {"agree": 2, "disagree": 0}, "on_each_pair's_order": {"agree": 1, "disagree": 0}}, "PBEsol against r²SCAN+rVV10": {"on_each_member's_sign": {"agree": 2, "disagree": 0}, "on_each_pair's_order": {"agree": 1, "disagree": 0}, "mean_difference": -37.2, "mean_absolute_difference_as_percent_of_the_mean_size": 5.4, "mean_absolute_difference_in_changes_between_members_as_percent_of_their_mean_size": 30.8}, "LDA against r²SCAN+rVV10": {"on_each_member's_sign": {"agree": 2, "disagree": 0}, "on_each_pair's_order": {"agree": 1, "disagree": 0}, "mean_difference": -29.1, "mean_absolute_difference_as_percent_of_the_mean_size": 4.3, "mean_absolute_difference_in_changes_between_members_as_percent_of_their_mean_size": 48.1}, "HSE06 against r²SCAN+rVV10": {"on_each_member's_sign": {"agree": 2, "disagree": 0}, "on_each_pair's_order": {"agree": 1, "disagree": 0}, "mean_difference": 68.1, "mean_absolute_difference_as_percent_of_the_mean_size": 10.0, "mean_absolute_difference_in_changes_between_members_as_percent_of_their_mean_size": 34.6}}}, {"quantity": "the wurtzite phase's gap, in eV", "methods_and_checks": ["DFT, from structures that the learned potential PET-MAD proposed. Each semilocal functional has its own relaxations, and any other method is a single point on those of r²SCAN+rVV10. The gap counts a defect's level. The nearest checks against measurements follow. The HSE06 gap, against AlScN, AlBN, AlYN and ZnMgO films: 12% off on 13 values (mark 10%); the changes are 39% off; 7 of 8 go the right way. This missed our marks."], "members": [{"member": "Nb", "r²SCAN+rVV10": 1.94, "r²SCAN": 1.94, "PBEsol": 1.51, "LDA": 1.7, "HSE06": 2.84}, {"member": "Ta", "r²SCAN+rVV10": 1.91, "r²SCAN": 1.91, "PBEsol": 1.48, "LDA": 1.67, "HSE06": 2.81}], "agreement": {"margin": 0.03, "all methods": {"on_each_member's_sign": {"agree": 2, "disagree": 0}, "on_each_pair's_order": {"agree": 0, "disagree": 0, "too_close_to_tell": 1}}, "r²SCAN against r²SCAN+rVV10": {"on_each_member's_sign": {"agree": 2, "disagree": 0}, "on_each_pair's_order": {"agree": 0, "disagree": 0, "too_close_to_tell": 1}, "mean_difference": 0.0, "mean_absolute_difference_as_percent_of_the_mean_size": 0.0, "mean_absolute_difference_in_changes_between_members_as_percent_of_their_mean_size": 0.0}, "PBEsol against r²SCAN+rVV10": {"on_each_member's_sign": {"agree": 2, "disagree": 0}, "on_each_pair's_order": {"agree": 0, "disagree": 0, "too_close_to_tell": 1}, "mean_difference": -0.43, "mean_absolute_difference_as_percent_of_the_mean_size": 22.3, "mean_absolute_difference_in_changes_between_members_as_percent_of_their_mean_size": 0.0}, "LDA against r²SCAN+rVV10": {"on_each_member's_sign": {"agree": 2, "disagree": 0}, "on_each_pair's_order": {"agree": 0, "disagree": 0, "too_close_to_tell": 1}, "mean_difference": -0.24, "mean_absolute_difference_as_percent_of_the_mean_size": 12.5, "mean_absolute_difference_in_changes_between_members_as_percent_of_their_mean_size": 0.0}, "HSE06 against r²SCAN+rVV10": {"on_each_member's_sign": {"agree": 2, "disagree": 0}, "on_each_pair's_order": {"agree": 0, "disagree": 0, "too_close_to_tell": 1}, "mean_difference": 0.9, "mean_absolute_difference_as_percent_of_the_mean_size": 46.8, "mean_absolute_difference_in_changes_between_members_as_percent_of_their_mean_size": 0.0}}}, {"quantity": "the barrier to uniform reversal by the layered hexagonal structure, in meV per formula unit", "methods_and_checks": ["DFT, from structures that the learned potential PET-MAD proposed. Each semilocal functional has its own relaxations, and any other method is a single point on those of r²SCAN+rVV10. A barrier is its top over the starting state, so it leaves out the larger climb from any lower structure on the way. Barriers have no measured values. The nearest checks against measurements follow, for r²SCAN+rVV10. The steepest slope of a uniform reversal's energy against its polarisation, in stress-free cells, against alloy films' coercive fields: 4.0 times as large on 9 values (mark 50%). This missed our marks. In clamped AlScN it's 6 times. Films switch by nuclei and moving walls. That slope's relative changes, against those of coercive fields: the changes are 39% off; 12 of 14 go the right way. This met our marks."], "members": [{"member": "Nb", "r²SCAN+rVV10": 373.0, "r²SCAN": 381.0, "PBEsol": 350.0, "LDA": 360.8, "HSE06": 378.4}, {"member": "Ta", "r²SCAN+rVV10": 374.4, "r²SCAN": 382.5, "PBEsol": 351.8, "LDA": 362.8, "HSE06": 379.7}], "agreement": {"margin": 2.0, "all methods": {"on_each_member's_sign": {"agree": 2, "disagree": 0}, "on_each_pair's_order": {"agree": 0, "disagree": 0, "too_close_to_tell": 1}}, "r²SCAN against r²SCAN+rVV10": {"on_each_member's_sign": {"agree": 2, "disagree": 0}, "on_each_pair's_order": {"agree": 0, "disagree": 0, "too_close_to_tell": 1}, "mean_difference": 8.05, "mean_absolute_difference_as_percent_of_the_mean_size": 2.2, "mean_absolute_difference_in_changes_between_members_as_percent_of_their_mean_size": null}, "PBEsol against r²SCAN+rVV10": {"on_each_member's_sign": {"agree": 2, "disagree": 0}, "on_each_pair's_order": {"agree": 0, "disagree": 0, "too_close_to_tell": 1}, "mean_difference": -22.8, "mean_absolute_difference_as_percent_of_the_mean_size": 6.1, "mean_absolute_difference_in_changes_between_members_as_percent_of_their_mean_size": null}, "LDA against r²SCAN+rVV10": {"on_each_member's_sign": {"agree": 2, "disagree": 0}, "on_each_pair's_order": {"agree": 0, "disagree": 0, "too_close_to_tell": 1}, "mean_difference": -11.9, "mean_absolute_difference_as_percent_of_the_mean_size": 3.2, "mean_absolute_difference_in_changes_between_members_as_percent_of_their_mean_size": null}, "HSE06 against r²SCAN+rVV10": {"on_each_member's_sign": {"agree": 2, "disagree": 0}, "on_each_pair's_order": {"agree": 0, "disagree": 0, "too_close_to_tell": 1}, "mean_difference": 5.35, "mean_absolute_difference_as_percent_of_the_mean_size": 1.4, "mean_absolute_difference_in_changes_between_members_as_percent_of_their_mean_size": null}}}, {"quantity": "the barrier on the lowest free path found, in meV per formula unit", "methods_and_checks": ["DFT, from structures that the learned potential PET-MAD proposed. Each semilocal functional has its own relaxations, and any other method is a single point on those of r²SCAN+rVV10. A barrier is its top over the starting state, so it leaves out the larger climb from any lower structure on the way. On a free path the rows of atoms needn't reverse in step, so its barrier depends on the cell's size. The main method is r²SCAN+rVV10. The other methods have only the saddle that is highest in the main one. Barriers have no measured values. The nearest checks against measurements follow, for r²SCAN+rVV10. The steepest slope of a uniform reversal's energy against its polarisation, in stress-free cells, against alloy films' coercive fields: 4.0 times as large on 9 values (mark 50%). This missed our marks. In clamped AlScN it's 6 times. Films switch by nuclei and moving walls. That slope's relative changes, against those of coercive fields: the changes are 39% off; 12 of 14 go the right way. This met our marks."], "members": [{"member": "Nb", "r²SCAN+rVV10": 96.9, "r²SCAN": 91.8, "PBEsol": 91.1, "LDA": 97.4, "HSE06": 89.7}, {"member": "Ta", "r²SCAN+rVV10": 96.1, "r²SCAN": 90.9, "PBEsol": 90.4, "LDA": 96.7, "HSE06": 88.7}], "agreement": {"margin": 2.0, "all methods": {"on_each_member's_sign": {"agree": 2, "disagree": 0}, "on_each_pair's_order": {"agree": 0, "disagree": 0, "too_close_to_tell": 1}}, "r²SCAN against r²SCAN+rVV10": {"on_each_member's_sign": {"agree": 2, "disagree": 0}, "on_each_pair's_order": {"agree": 0, "disagree": 0, "too_close_to_tell": 1}, "mean_difference": -5.15, "mean_absolute_difference_as_percent_of_the_mean_size": 5.3, "mean_absolute_difference_in_changes_between_members_as_percent_of_their_mean_size": null}, "PBEsol against r²SCAN+rVV10": {"on_each_member's_sign": {"agree": 2, "disagree": 0}, "on_each_pair's_order": {"agree": 0, "disagree": 0, "too_close_to_tell": 1}, "mean_difference": -5.75, "mean_absolute_difference_as_percent_of_the_mean_size": 6.0, "mean_absolute_difference_in_changes_between_members_as_percent_of_their_mean_size": null}, "LDA against r²SCAN+rVV10": {"on_each_member's_sign": {"agree": 2, "disagree": 0}, "on_each_pair's_order": {"agree": 0, "disagree": 0, "too_close_to_tell": 1}, "mean_difference": 0.55, "mean_absolute_difference_as_percent_of_the_mean_size": 0.6, "mean_absolute_difference_in_changes_between_members_as_percent_of_their_mean_size": null}, "HSE06 against r²SCAN+rVV10": {"on_each_member's_sign": {"agree": 2, "disagree": 0}, "on_each_pair's_order": {"agree": 0, "disagree": 0, "too_close_to_tell": 1}, "mean_difference": -7.3, "mean_absolute_difference_as_percent_of_the_mean_size": 7.6, "mean_absolute_difference_in_changes_between_members_as_percent_of_their_mean_size": null}}}, {"quantity": "the polarisation that reverses by the layered hexagonal structure, in μC/cm²", "methods_and_checks": ["DFT, from structures that the learned potential PET-MAD proposed. Each semilocal functional has its own relaxations, and any other method is a single point on those of r²SCAN+rVV10. The nearest checks against measurements follow, for r²SCAN+rVV10. The polarisation, against the remanent one of AlScN, AlBN, AlYN, AlGdN, GaScN and ZnMgO films: 7% off on 15 values (mark 10%); the changes are 37% off; 6 of 6 go the right way. This met our marks."], "members": [{"member": "Nb", "r²SCAN+rVV10": 126.6, "r²SCAN": 126.0, "PBEsol": 126.4, "LDA": 128.9}, {"member": "Ta", "r²SCAN+rVV10": 126.7, "r²SCAN": 126.2, "PBEsol": 126.5, "LDA": 129.1}], "agreement": {"margin": 0.3, "all methods": {"on_each_member's_sign": {"agree": 2, "disagree": 0}, "on_each_pair's_order": {"agree": 0, "disagree": 0, "too_close_to_tell": 1}}, "r²SCAN against r²SCAN+rVV10": {"on_each_member's_sign": {"agree": 2, "disagree": 0}, "on_each_pair's_order": {"agree": 0, "disagree": 0, "too_close_to_tell": 1}, "mean_difference": -0.55, "mean_absolute_difference_as_percent_of_the_mean_size": 0.4, "mean_absolute_difference_in_changes_between_members_as_percent_of_their_mean_size": null}, "PBEsol against r²SCAN+rVV10": {"on_each_member's_sign": {"agree": 2, "disagree": 0}, "on_each_pair's_order": {"agree": 0, "disagree": 0, "too_close_to_tell": 1}, "mean_difference": -0.2, "mean_absolute_difference_as_percent_of_the_mean_size": 0.2, "mean_absolute_difference_in_changes_between_members_as_percent_of_their_mean_size": null}, "LDA against r²SCAN+rVV10": {"on_each_member's_sign": {"agree": 2, "disagree": 0}, "on_each_pair's_order": {"agree": 0, "disagree": 0, "too_close_to_tell": 1}, "mean_difference": 2.35, "mean_absolute_difference_as_percent_of_the_mean_size": 1.9, "mean_absolute_difference_in_changes_between_members_as_percent_of_their_mean_size": null}}}]}